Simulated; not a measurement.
{"formula": "Cs2AgRuCl6", "space_group": "Fm-3m", "property": "Mössbauer parameters", "of": {"nucleus": "99Ru"}, "method": {"name": "r²SCAN+rVV10", "program": "dft", "known_error": "In our tests its isomer shifts missed 11 measured ones by 0.06 mm/s on average, of a range of 1.9."}, "notes": ["The parameters are for atoms at rest. Velocities are for the γ ray of 89.4 keV. The coupling is eQVzz, for the excited level's tabulated quadrupole moment Q of +231 mb (Stone, IAEA, INDC(NDS)-0833, 2021).", "The hyperfine field rests on the calculated magnetic order, leaves out its orbital and dipolar parts, which can be as large, and isn't given as a value. In our tests on two oxides, with parallel spins, it was 0.9 and 2.9 times the measured one.", "The isomer shift is against Ru metal, from the density at the nucleus by a straight line that is fitted to the measured shifts of 11 sites. Four of those are complex ions, which we calculated in salts of our own choice. We haven't compared this nucleus's calculated couplings with measured ones.", "The gradients are those of the magnetic state, whose order, uneven filling of the orbitals or slight distortion can give a site a gradient or an asymmetry that the structure's symmetry forbids.", "The gradient at Ru depends on how its open d shell is filled, which spin–orbit coupling, left out here, can change. In our tests on four salts of Fe with nearly degenerate d orbitals, the splittings were mostly 1.6 to 3 times too large.", "The remaining notes are on the crystal's structure and ground state.", "Without a U, the gap in r²SCAN+rVV10 of a compound with moments on an open d shell can be several times too narrow.", "r²SCAN+rVV10 can choose the wrong magnetic order, or give one to a crystal that really has none."], "caution": "The crystal's structure or ground state is in some doubt; see the notes after the results.", "structure": {"cell": {"a": 10.142}, "sites": [["Cs", "8c", 0.25, 0.25, 0.25], ["Ag", "4a", 0, 0, 0], ["Ru", "4b", 0.5, 0.5, 0.5], ["Cl", "24e", 0.2644, 0, 0]], "relaxed_in": "r²SCAN+rVV10", "starting_structure": "a calculated one from the Alexandria database"}, "values": {"sites": {"Ru": {"isomer_shift_mm_per_s": -0.71, "quadrupole_coupling_mm_per_s": 1.36, "Vzz_1e21_V_per_m2": 17.6, "asymmetry": 0, "Vzz_axis": "along ⟨111⟩", "contact_hyperfine_field_T": null}}}, "ground_state": {"method": "r²SCAN+rVV10", "program": "dft", "energy_above_hull_meV_per_atom": 3, "magnetic_order": "antiferromagnetic"}, "notes_on_the_results": {"notes": ["At Ru the calculation gives a contact hyperfine field of size 20.6 T.", "By Löwdin's projections, Ru's d orbitals hold 6.79 electrons, and dxy + dx²−y² − (dxz + dyz)/2 − dz² is +0.54, with z along the axis of Vzz. These counts move charge from anions to cations, so they compare only between sites with like neighbours, and to about 0.03 electron. A positive imbalance makes Vzz more positive, but uneven p orbitals, which aren't counted, often outweigh it.", "The structure's symmetry would allow no gradient at Ru, but the magnetic order, or a distortion too slight to be shown, breaks that symmetry.", "The remaining notes are on the crystal's structure and ground state.", "The ground state leaves out spin–orbit coupling, which is strong on Ru, and can change or remove the moments, and with them the order and any gap."]}, "run_times": {"this_property": ["r²SCAN+rVV10 single point with electric field gradients (20 atoms, 108 k-points, spin-polarised): 13 s on 16 vCPUs (AMD EPYC).", "r²SCAN+rVV10 single point (20 atoms, 108 k-points, spin-polarised): 17 s on 16 vCPUs (AMD EPYC).", "Together these used 8.0 vCPU-minutes."]}}